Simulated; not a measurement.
{"formula": "K4Nb6O17", "space_group": "Pnma", "property": "a calculation that gave no result", "of": "the optical frequencies, with the atoms that move in each", "method": {"name": "lattice dynamics at Γ, starting from the crystal as relaxed in MS2", "program": "VASP 6.6.1", "in_general": "The harmonic frequencies at the zone centre of the primitive cell are calculated in the ground state's own method and magnetic order, for a metal or an insulator. They leave out the longitudinal shift, anharmonicity and the rest of the zone, so they can't show that a crystal is stable. Against 15 or more crystals' measurements, r²SCAN's and HSE06's highest frequency was typically 2 or 3% off, more if soft. Our DFT code gives the force constants, or VASP the forces on displaced atoms, from which our own scripts take them. The scripts impose the crystal's symmetry and the acoustic sum rule, and find the modes."}, "notes": ["Its times may leave out other runs that it had begun."], "structure": {"cell": {"a": 33.155, "b": 7.832, "c": 6.486}, "sites": [["K", "4c", 0.0185, 0.25, 0.2256], ["K", "4c", 0.0837, 0.25, 0.6647], ["K", "4c", 0.2175, 0.25, 0.3445], ["K", "4c", 0.2814, 0.25, 0.8451], ["Nb", "4c", 0.4048, 0.25, 0.3551], ["Nb", "4c", 0.451, 0.25, 0.8107], ["Nb", "8d", 0.1257, 0.007, 0.2323], ["Nb", "8d", 0.1746, 0.0027, 0.7896], ["O", "4c", 0.0032, 0.25, 0.6314], ["O", "4c", 0.1199, 0.25, 0.2083], ["O", "4c", 0.169, 0.25, 0.7717], ["O", "4c", 0.3424, 0.25, 0.2796], ["O", "4c", 0.3807, 0.25, 0.6926], ["O", "4c", 0.429, 0.25, 0.1024], ["O", "4c", 0.4544, 0.25, 0.5071], ["O", "8d", 0.0679, 0.5113, 0.3026], ["O", "8d", 0.1088, 0.5123, 0.9072], ["O", "8d", 0.1485, 0.0033, 0.4926], ["O", "8d", 0.1792, 0.5025, 0.0881], ["O", "8d", 0.2252, 0.5234, 0.7057]], "relaxed_in": "MS2", "starting_structure": "a measured one from the Crystallography Open Database"}, "notes_on_the_results": {"notes": ["It was stopped before it finished."]}, "run_times": {"this_calculation": ["VASP, MS2 forces in one displaced cell for Γ phonons, 58 runs (108 atoms, 12 k-points): 71 min to 2.2 h each on 16 vCPUs, summing to 103 h."]}}